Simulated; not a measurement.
{"formula": "BaSr2Cu3O6", "space_group": "P4/mmm", "property": "relaxed structure and formation energy", "method": {"name": "r²SCAN+U (U = 3 eV on Cu)", "program": "dft", "known_error": "On oxides, oxysalts and halides of mono- and divalent Cu in our tests, each left out of the fit of its elements' energies, it missed measured formation enthalpies by 0.02 eV per atom on average. Its competing phases and elements may have used any of our builds. Put on one zero, their energies agreed within 0.13 meV per atom in nine of ten, but about one magnetic run in fifty ended in another state."}, "notes": ["A learned potential took the relaxation's first steps, and DFT finished it. No distortion of lower symmetry was looked for, except any that an order of spins or orbitals brings, so the crystal may be unstable against one.", "The hull is built from a list of measured and predicted phases of these elements, in the same method. Most of those were relaxed by a learned potential and then loosely by DFT, which in a few left the potential's cell as it was.", "The energies of the metals with a U, and of O₂, F₂ and Cl₂, each have a shift that is fitted to measured formation enthalpies.", "The states at the Fermi level are averaged over about 0.1 eV.", "A label such as Cu1 counts that element's sites, in the structure's order.", "The formation energy is relative to bcc Ba, fcc Sr (ferromagnetic in r²SCAN, unlike the real metal; the moments lower that metal by about 8 meV per Sr atom), Cu's fitted energy and O₂'s fitted energy.", "Our list of phases has no other structure of this formula, so none was compared.", "r²SCAN+U can choose the wrong magnetic order, or give one to a crystal that really has none."], "caution": "Some of these results are doubtful; see the notes after them.", "values": {"formation_energy_eV_per_atom": -1.846, "energy_above_hull_meV_per_atom": 121, "band_gap_eV": 0.0, "states_at_fermi_level_per_eV_per_atom": 0.45, "unenhanced_sommerfeld_coefficient_mJ_per_K2_per_mol_of_atoms": 1.07, "density_g_per_cm3": 5.52, "volume_Å3_per_atom": 15.03, "magnetic_order": "ferrimagnetic", "kind_of_order_is_decided_in_this_method": false, "net_moment_μB_per_formula_unit": 0.37, "dimensions_of_bonding": 3, "is_polar": false, "nearest_neighbours_Å": {"Cu–O": 1.77, "Sr–O": 2.61, "Ba–O": 2.74}, "neighbours": {"Ba": "8 O at 2.74 Å", "Sr": "8 O (4 at 2.61 and 4 at 2.78 Å)", "Cu1": "2 O at 1.77 Å (180° apart)", "Cu2": "5 O (4 at 1.92 and 1 at 2.29 Å) [CuO₅ square pyramid]", "O1": "2 Cu at 1.77 and 2.29 Å (180° apart) and 4 Sr at 2.78 Å", "O2": "2 Cu at 1.92 Å (173° apart), 2 Sr at 2.61 Å and 2 Ba at 2.74 Å"}, "shortest_distances_of_other_pairs_Å": {"Sr–Cu": 3.17, "Ba–Cu": 3.41, "Ba–Sr": 3.73, "Ba–Ba": 3.83, "Sr–Sr": 3.83, "Cu–Cu": 3.83}, "lowest_mixture_of_other_formulas": [{"formula": "SrCuO2", "space_group": "Cmcm", "share_of_atoms": 0.667, "formation_energy_eV_per_atom": -1.993, "structure_is_from": "the Materials Project"}, {"formula": "BaCuO2", "space_group": "Cmcm", "share_of_atoms": 0.333, "formation_energy_eV_per_atom": -1.914, "structure_is_from": "the Materials Project"}], "energy_above_that_mixture_meV_per_atom": 121}, "structure": {"cell": {"a": 3.832, "c": 12.286}, "sites": [["Ba", "1a", 0, 0, 0], ["Sr", "2g", 0, 0, 0.3033], ["Cu", "1d", 0.5, 0.5, 0.5], ["Cu", "2h", 0.5, 0.5, 0.1691], ["O", "2h", 0.5, 0.5, 0.3556], ["O", "4i", 0, 0.5, 0.1591]], "relaxed_in": "r²SCAN+U (U = 3 eV on Cu)", "before_relaxation": {"source": "a calculated one from the Alexandria database", "space_group": "P4/mmm", "cell": {"a": 3.866, "c": 12.45}, "sites": [["Ba", "1a", 0, 0, 0], ["Sr", "2g", 0, 0, 0.3028], ["Cu", "1d", 0.5, 0.5, 0.5], ["Cu", "2h", 0.5, 0.5, 0.1698], ["O", "2h", 0.5, 0.5, 0.3569], ["O", "4i", 0, 0.5, 0.1592]]}}, "notes_on_the_results": {"notes": ["Through its 8 O, Ba shares faces with 2 Sr, edges with 4 Ba and 8 Cu, and corners with 8 Sr. Through its 8 O, Sr shares faces with 1 Ba, 4 Sr and 4 Cu, and corners with 4 Ba, 4 Sr and 4 Cu. Through its 2 O, Cu1 shares corners with 8 Sr and 2 Cu (Cu–O–Cu 180°). Through its 5 O, Cu2 shares faces with 4 Sr, edges with 4 Ba, and corners with 5 Cu (Cu–O–Cu 173 to 180°).", "The magnetic order is undecided, since the lowest states are too close to rank with confidence.", "Occupations of the d shells' natural orbitals, out of 1 for each spin, with U = 3 eV on Cu: Cu1, majority 1.00 × 4, 0.86 and minority 1.00 × 2, 0.93 × 2, 0.86; Cu2, majority 1.00 × 3, 0.98, 0.90 and minority 1.00 × 3, 0.97, 0.51.", "The electrons with a U may settle in several states, and this is the lowest that a search found in this cell.", "Its Fermi level lies about 0.5 eV below a gap of about 0.5 eV, with 2 holes between them for every 24 atoms.", "The crystal comes out as a metal with its U, which suits insulators: a U favours moments, and an order of charges or orbitals that would open a gap can be missed."]}, "run_times": {"relaxation_and_ground_state": ["The learned potential PET-MAD, first guess at the structure, which DFT may not use (12 atoms): 13 s on 4 vCPUs (Intel Xeon).", "r²SCAN+U single point, 18 runs: from 15 s (12 atoms, 50 k-points, spin-polarised) to 2.3 min (24 atoms, 72 k-points, spin-polarised, light settings) on 4 vCPUs, summing to 12 min.", "r²SCAN+U single point, 9 runs (spin-polarised): from 10 s (24 atoms, 64 k-points, light settings) to 29 s (24 atoms, 256 k-points) on 16 vCPUs (AMD EPYC), summing to 2.5 min.", "r²SCAN+U search for the lowest filling of the orbitals, 2 runs (spin-polarised, light settings): 26 s (24 atoms, 8 k-points) and 82 s (12 atoms, 16 k-points) on 4 vCPUs.", "r²SCAN+U relaxation, 4 runs (spin-polarised): from 16 s (12 atoms, 196 k-points, 6 steps) to 59 s (24 atoms, 256 k-points, 6 steps) on 16 vCPUs (AMD EPYC), summing to 2.4 min.", "r²SCAN+U relaxation (24 atoms, 100 k-points, spin-polarised, 6 steps): 86 s on 16 vCPUs (AMD EPYC).", "r²SCAN+U single point (24 atoms, 256 k-points, spin-polarised): 39 s on 16 vCPUs (AMD EPYC).", "r²SCAN+U single point, 2 runs (24 atoms, 16 k-points, spin-polarised, light settings): 30 to 33 s each on 4 vCPUs (AMD EPYC).", "r²SCAN+U single point with band energies (24 atoms, 256 k-points, bands at 72 k-points, spin-polarised): 40 s on 16 vCPUs (AMD EPYC).", "Together these used 3.0 vCPU-hours."]}}